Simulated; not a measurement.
{"formula": "Rb2Mn2USe6", "space_group": "C2/m", "property": "Bader charges", "method": {"name": "r²SCAN+rVV10, with Bader's analysis of the density", "program": "our DFT code", "known_error": "In our tests on over 100 crystals, our DFT code's and VASP's mean charges of an element differed by 0.01 e in the median, and by about 0.3 e at most, in perchlorates, where our DFT code's match a calculation with all the electrons."}, "notes": ["A Bader charge is not an oxidation state: in a salt it's usually smaller, and in an alloy it also counts how the atoms share the space.", "Our own script averages the atoms' charges, and gives any maximum of the density on a bond between two like atoms of a non-metal or metalloid to those atoms.", "Electrons between the atoms, as in an electride, count as an atom's unless the density has a maximum there.", "The values leave out spin–orbit coupling.", "The remaining notes are on the crystal's structure and ground state.", "A partly filled 5f shell has several states in r²SCAN, and a calculation can end in one that is up to 0.1 eV per atom above the lowest, with another gap and another ranking of the magnetic orders.", "The ground state's moments on uranium are the spins alone, without the orbital moments that spin–orbit coupling brings. The real moments on uranium, and their order, may be quite different, or they may vanish.", "r²SCAN puts the filled 5f levels of uranium too high and the empty ones too low, which can close a gap, and then makes its magnetic order unreliable.", "Without a U, r²SCAN+rVV10 can turn an insulating sulfide or selenide with moments into a metal, as r²SCAN did GaV₄S₈ in our tests, though most such metals had no gap in HSE06 either.", "r²SCAN+rVV10 can give a metal moments that are too large, or that the real one lacks, and can choose the wrong order."], "caution": "The crystal's structure or ground state is in some doubt; see the notes after the results.", "values": {"mean_charges_e": {"Rb": 0.8, "Mn": 1.2, "U": 2.0, "Se": -1.0}, "mean_basin_volumes_Å3": {"Rb": 28.6, "Mn": 12.0, "U": 19.5, "Se": 34.2}}, "structure": {"cell": {"a": 6.797, "b": 11.457, "c": 8.483, "beta": 105.9}, "sites": [["Rb", "4g", 0, 0.1638, 0], ["Mn", "4h", 0, 0.3314, 0.5], ["U", "2c", 0, 0, 0.5], ["Se", "4i", 0.2898, 0, 0.3194], ["Se", "8j", 0.2269, 0.1729, 0.6876]], "relaxed_in": "r²SCAN+rVV10", "starting_structure": "a calculated one from the Alexandria database"}, "ground_state": {"method": "r²SCAN+rVV10", "program": "our DFT code", "energy_above_hull_meV_per_atom": 42, "magnetic_order": "ferromagnetic", "kind_of_order_is_decided_in_this_method": false}, "repeats": [{"of": "Bader's analysis", "report": ["The program critic2 divided VASP's r²SCAN+rVV10 density of our DFT code's structure among the atoms by Bader's method.", "Bader charges, in e, as each element's mean: Rb +0.81, Mn +1.19, U +2.00 and Se −1.00."]}], "notes_on_the_results": {"notes": ["The basins leave out 4% of the cell, where the density is under 0.001 electrons per bohr³.", "The remaining notes are on the crystal's structure and ground state.", "The magnetic order is undecided, since the lowest states are too close to rank with confidence.", "Spin–orbit coupling takes the ground state's density of states at the Fermi level from 0.21 to 0.32 per eV per atom."]}, "run_times": {"this_property": ["Our DFT code, r²SCAN+rVV10 single point with Bader charges (11 atoms, 336 k-points, spin-polarised): 2.2 min on 16 vCPUs (Intel Xeon)."]}}